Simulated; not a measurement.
{"formula": "Cs3LaSm2Te6", "space_group": "C2/m", "property": "relaxed structure and formation energy", "method": {"name": "r²SCAN+rVV10", "program": "our DFT code"}, "notes": ["A learned potential took the relaxation's first steps, and DFT finished it. No distortion of lower symmetry was looked for, except any that an order of spins or orbitals brings, so the crystal may be unstable against one.", "The values with spin–orbit coupling rest on a further run, with no atom moved. All the others leave it out. In our tests on six compounds, our DFT code and VASP differed by 0.01 eV per atom on average in the coupling's effect on the formation energy.", "The hull is built from a list of measured and predicted phases of these elements, in the same method. Most of those were relaxed by a learned potential and then loosely by DFT, which in a few left the potential's cell as it was.", "A label such as Cs1 counts that element's sites, in the structure's order.", "The formation energy is relative to bcc Cs, double hcp La, rhombohedral Sm and trigonal Te.", "Our list of phases has no other structure of this formula, so none was compared.", "Sm is calculated as trivalent, with its 4f electrons held in the core, so their moment and levels are left out. Its PAW file is pslibrary's, regenerated with an added f projector that was set by agreement with VASP.", "Holding 4f in the core leaves false steps in formation energy from one lanthanide to the next. The energy above the hull mostly cancels these steps. A frozen 4f shell overstates the lanthanides' contraction. In our r²SCAN tests against measured cells, insulators' volumes were typically 2% too large with Pr or Nd and 1 to 2% too small with Dy to Tm, against 0.5% too large with Y, La or Lu. Sm's empty 4f level may really lie below the conduction band, and narrow the gap.", "The gap in r²SCAN+rVV10 is typically 20 to 30% too narrow, by our tests.", "With spin–orbit coupling a gap in r²SCAN+rVV10 is usually too narrow, so it needn't be nearer the real one than the gap without.", "Its values with spin–orbit coupling are our DFT code's without it, plus the changes that VASP finds in r²SCAN, since our DFT code can't add it with our PAW files that hold 4f electrons in the core."], "structure": {"cell": {"a": 8.006, "b": 13.867, "c": 9.261, "beta": 106.75}, "sites": [["Cs", "2a", 0, 0, 0], ["Cs", "4g", 0, 0.3356, 0], ["La", "2d", 0, 0.5, 0.5], ["Sm", "4h", 0, 0.1669, 0.5], ["Te", "4i", 0.2246, 0, 0.6953], ["Te", "8j", 0.2358, 0.3298, 0.6965]], "relaxed_in": "r²SCAN+rVV10", "before_relaxation": {"source": "a calculated one from the Alexandria database", "space_group": "C2/m", "cell": {"a": 8.102, "b": 14.033, "c": 9.335, "beta": 106.82}, "sites": [["Cs", "2a", 0, 0, 0], ["Cs", "4g", 0, 0.3344, 0], ["La", "2d", 0, 0.5, 0.5], ["Sm", "4h", 0, 0.1668, 0.5], ["Te", "4i", 0.2249, 0, 0.6937], ["Te", "8j", 0.2346, 0.3302, 0.6941]]}}, "values": {"formation_energy_eV_per_atom": -1.706, "energy_above_hull_meV_per_atom": 1, "band_gap_eV": 1.64, "gap_is_direct": false, "least_direct_gap_eV": 2.08, "density_g_per_cm3": 5.41, "volume_Å3_per_atom": 41.02, "magnetic_order_without_4f_moments": "none", "formation_energy_with_spin_orbit_eV_per_atom": -1.693, "band_gap_with_spin_orbit_eV": 1.36, "least_direct_gap_with_spin_orbit_eV": 1.96, "dimensions_of_bonding": 3, "is_polar": false, "nearest_neighbours_Å": {"Sm–Te": 3.16, "La–Te": 3.23, "Cs–Te": 3.76}, "neighbours": {"Cs1": "6 Te (2 at 3.76 and 4 at 3.81 Å)", "Cs2": "6 Te (2 at 3.77, 2 at 3.80 and 2 at 3.81 Å)", "La": "6 Te at 3.23 Å [LaTe₆ octahedron, angles 86 to 94°]", "Sm": "6 Te at 3.16 Å [SmTe₆ octahedron, angles 86 to 93°]", "Te1": "2 Sm at 3.16 Å, 1 La at 3.23 Å and 3 Cs (1 at 3.76 and 2 at 3.80 Å)", "Te2": "2 Sm at 3.16 Å, 1 La at 3.23 Å and 3 Cs (1 at 3.77 and 2 at 3.81 Å)"}, "lowest_mixture_of_other_formulas": [{"formula": "CsSmTe2", "space_group": "R-3m", "share_of_atoms": 0.667, "formation_energy_eV_per_atom": -1.682, "structure_is_by_analogy": true}, {"formula": "CsLaTe2", "space_group": "R-3m", "share_of_atoms": 0.333, "formation_energy_eV_per_atom": -1.759, "structure_is_by_analogy": true}], "energy_above_that_mixture_meV_per_atom": 1}, "notes_on_the_results": {"notes": ["Through its 6 Te, La shares edges with 6 Sm. Through its 6 Te, Sm shares edges with 3 La and 3 Sm. That count leaves out Cs.", "No moments survive from a start with parallel spins.", "The band gap is indirect, from Γ to the zone-boundary point k = (0, 1, 0). The least direct gap lies at a point near k = (0.5, 0.33, −0.45). Here k is in the reciprocal axes of the conventional cell.", "In VASP's r²SCAN, the gap with spin–orbit coupling is 1.40 eV, against 1.68 eV without it. Its band edges weren't searched for again with spin–orbit coupling, so its gap with that may be too wide."], "on_the_method": {"known_error": "On compounds with a large volume per atom in our tests, it missed measured formation enthalpies by 0.06 eV per atom and volumes by 1.7% on average. Its competing phases and elements may have used any of our builds. Put on one zero, their energies agreed within 0.13 meV per atom in nine of ten, but about one magnetic run in fifty ended in another state."}}, "run_times": {"relaxation_and_ground_state": ["The learned potential PET-OMat, first guess at the structure, which DFT may not use (12 atoms): 10 s on 4 vCPUs (AMD EPYC).", "Our DFT code, r²SCAN+rVV10 single point (12 atoms, 3×3×3 k-mesh, spin-polarised): 30 s on 4 vCPUs (Intel Xeon).", "Our DFT code, r²SCAN+rVV10 relaxation, 2 runs (12 atoms): 7 s (100 k-points, 2 steps) and 16 s (3×3×3 k-mesh, 6 steps) on 16 vCPUs.", "Our DFT code, r²SCAN+rVV10 single point with band energies, 3 runs (12 atoms, 3×3×3 k-mesh): from 7 s (bands at 71 k-points) to 23 s (bands at 59 k-points) on 16 vCPUs, summing to 48 s."]}}